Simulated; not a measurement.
{"material": "amorphous Zn₆₁Ga₂₂In₁₇ oxide", "family": "amorphous oxide semiconductors", "design": {"base": "Zn", "second": "In", "second_percent": 17, "third": "Ga", "third_percent": 22, "fourth": null, "fourth_percent": 0}, "nominal_atomic_percent": {"Ga": 10.02, "In": 7.74, "O": 54.44, "Zn": 27.79}, "method": "One cell of this glass, which learned potentials quenched from the melt and DFT then relaxed. One cell's values scatter about the glass's. Springs kept the hot anions from pairing. So fast a quench leaves more disorder than a real glass has, and the composition may really crystallise or unmix. VASP then calculated the cells in r²SCAN+rVV10 at one k-point, without spin. A cell counts as relaxed if no force is over 0.15 eV/Å. A learned potential proposes how the ions follow a strain or a field, and directions in which it slides are pinned. That can leave one cell's modulus a fifth too high. The moduli are Voigt's averages, an upper bound. Neighbours are counted within 1.32 times the cation's usual distance to its three nearest anions, and their means are over the cations. The mean bond length averages each kind of bond's median. The formation energy is from the elements' crystals and molecules, whose runs had their own cutoff and k-meshes, with no correction. The electrons' responses are plain r²SCAN's. ε∞ is from our DFT code, by perturbation theory on a 3×3×3 mesh, with the cells as VASP had relaxed them. The ions' part of κ is VASP's, with Born charges from a finite field at one k-point. The spectrum is VASP's, of independent electrons on a 3×3×3 mesh, with the empty bands raised by HSE06's shift. Tauc's line is fitted where α is 30,000 to 200,000 per cm, and no gap is given where it ends well below the cells' lowest transitions. The index is at 633 nm, from our DFT code's ε∞, with that spectrum's dispersion.", "check_against_measurements": {"summary": "Against measurements on dense films and bulk glasses of oxides and oxynitrides, this method's mean error, and its root-mean-square error in a change, were: density 1% low and 5% (45 cases); Young's modulus 18% low and 21% (29 cases); index 1% high and 3% (34 cases); dielectric constant κ 3% low and 37% (76 cases); Tauc gap 13% low and 23% (31 cases, and 1 with no value). Over amorphous materials of all sorts, they were 1% high and 2% for 50 bond lengths, and 1% high and 13% for 53 coordination numbers. No formation energy or thermal conductivity was compared. Those cases had ε∞ from VASP's finite field at one k-point, so the index and κ with our DFT code's ε∞ haven't been compared with measurements.", "properties": {"density": {"bar": "met", "least_change_taken_as_resolved": "12%"}, "Young's modulus": {"bar": "missed, with an error in a change of 21% (23% among films), against a bar of 11% and 64% for predicting no change", "least_change_taken_as_resolved": "26%"}, "refractive index": {"bar": "missed, with an error in a change of 4.1% among films, against a bar of 3.5% and 19% for predicting no change", "least_change_taken_as_resolved": "7%"}, "dielectric constant κ": {"bar": "missed, with an error in a change of 37% (45% among films), against a bar of 15% and 90% for predicting no change", "least_change_taken_as_resolved": "57%"}, "mean bond length": {"bar": "missed, with an error in a change of 2.7% among films, against a bar of 2% and 22% for predicting no change", "least_change_taken_as_resolved": "4%"}, "mean coordination number": {"bar": "missed, with an error in a change of 13% (15% among films), against a bar of 10% and 69% for predicting no change", "least_change_taken_as_resolved": "17%"}}}, "atoms_in_the_cell": {"Ga": 10, "In": 8, "O": 55, "Zn": 28}, "density_g_per_cm3": 5.803, "youngs_modulus_gpa": 98.397, "mean_coordination": 4.391, "mean_bond_length_angstrom": 1.998, "formation_energy_ev_per_atom": -1.713, "static_dielectric_constant": 13.135, "refractive_index": 2.097, "bulk_modulus_gpa": 101.827, "shear_modulus_gpa": 36.744, "electronic_dielectric_constant": 4.163, "hse06_gap_between_levels_at_gamma_ev": 2.524, "failures": [], "structure_from_the_learned_potential": {"cubic_cell_side_angstrom": 10.803, "positions_angstrom": {"Ga": [[7.804, 9.156, 0.442], [5.873, 1.968, 7.188], [5.908, 0.74, 1.778], [6.011, 7.403, 2.299], [2.006, 6.082, 6.329], [0.594, 7.466, 0.38], [7.329, 4.646, 7.361], [2.21, 0.779, 0.265], [0.446, 6.228, 3.261], [4.535, 7.628, 7.656]], "In": [[8.293, 9.605, 3.755], [4.158, 2.857, 10.32], [5.996, 4.064, 1.94], [10.054, 10.689, 9.863], [4.762, 9.097, 10.524], [9.543, 2.624, 6.975], [0.146, 1.47, 4.218], [3.838, 0.463, 4.791]], "O": [[9.629, 5.357, 3.132], [6.862, 3.701, 3.806], [7.489, 0.74, 2.809], [7.516, 2.781, 7.372], [6.811, 5.936, 1.484], [7.491, 5.049, 9.155], [0.441, 9.417, 6.739], [2.591, 3.859, 9.131], [7.501, 8.503, 2.173], [6.547, 7.817, 10.28], [0.608, 2.113, 6.249], [6.338, 7.919, 7.213], [4.435, 6.145, 8.743], [5.018, 3.009, 8.397], [5.824, 2.318, 0.838], [8.843, 4.912, 6.254], [10.093, 3.732, 8.777], [8.764, 3.715, 1.085], [4.455, 0.295, 2.74], [10.622, 1.898, 2.23], [5.371, 2.03, 5.415], [0.416, 7.762, 2.24], [9.125, 2.405, 4.856], [6.334, 10.395, 0.365], [9.354, 10.152, 1.075], [1.8, 10.206, 1.34], [3.874, 8.976, 8.697], [2.976, 4.512, 6.098], [5.904, 5.182, 6.313], [7.876, 10.663, 5.558], [5.958, 0.311, 8.007], [3.364, 7.311, 6.276], [1.415, 4.814, 2.496], [8.542, 1.503, 10.293], [4.93, 9.725, 5.552], [4.168, 4.308, 3.072], [2.552, 2.478, 0.901], [8.362, 7.86, 5.014], [9.845, 0.65, 7.838], [9.398, 7.217, 7.89], [10.001, 6.292, 0.001], [10.405, 10.16, 4.032], [0.425, 8.848, 9.947], [5.457, 7.05, 3.996], [0.698, 6.754, 5.078], [2.619, 9.36, 4.143], [4.48, 8.184, 1.558], [2.236, 6.654, 0.261], [2.306, 1.872, 4.208], [3.843, 0.488, 10.198], [2.931, 0.898, 6.866], [4.614, 4.785, 0.372], [1.215, 6.299, 7.991], [1.033, 1.066, 9.624], [8.277, 9.577, 9.429]], "Zn": [[10.568, 3.798, 1.945], [9.966, 5.676, 8.944], [8.453, 3.438, 9.989], [5.137, 4.178, 4.773], [6.691, 6.942, 5.471], [0.97, 2.989, 9.3], [0.988, 8.899, 4.956], [8.838, 1.521, 1.474], [4.098, 8.205, 4.717], [1.062, 0.481, 7.425], [7.73, 7.84, 8.648], [9.565, 6.735, 5.992], [3.908, 0.072, 8.264], [5.933, 5.896, 10.17], [8.614, 4.288, 4.369], [2.422, 2.706, 6.095], [7.138, 0.503, 9.503], [0.416, 8.108, 8.194], [6.482, 9.802, 6.583], [9.436, 10.132, 6.501], [2.741, 3.016, 2.734], [4.247, 4.567, 7.606], [3.286, 9.54, 2.336], [3.107, 5.441, 1.51], [2.55, 5.786, 9.419], [0.135, 9.759, 2.139], [7.25, 1.781, 4.501], [8.727, 5.713, 1.327]]}}, "structure_relaxed_by_dft": {"cubic_cell_side_angstrom": 10.738, "positions_angstrom": {"Ga": [[7.746, 9.061, 0.459], [5.849, 1.919, 7.126], [5.838, 0.722, 1.755], [5.97, 7.301, 2.331], [2.016, 6.036, 6.287], [0.616, 7.47, 0.403], [7.295, 4.617, 7.331], [2.176, 0.774, 0.301], [0.437, 6.179, 3.244], [4.492, 7.561, 7.661]], "In": [[8.128, 9.603, 3.805], [4.135, 2.818, 10.248], [5.978, 4.002, 1.923], [9.992, 10.635, 9.798], [4.704, 9.009, 10.497], [9.506, 2.628, 6.925], [0.15, 1.465, 4.204], [3.884, 0.402, 4.706]], "O": [[9.521, 5.384, 3.133], [6.728, 3.768, 3.849], [7.399, 0.755, 2.815], [7.482, 2.751, 7.34], [6.769, 5.876, 1.466], [7.487, 5.032, 9.127], [0.473, 9.35, 6.713], [2.604, 3.817, 9.0], [7.419, 8.447, 2.226], [6.496, 7.761, 10.229], [0.654, 2.154, 6.226], [6.258, 7.94, 7.19], [4.403, 6.083, 8.724], [5.018, 2.958, 8.354], [5.822, 2.291, 0.791], [8.82, 4.873, 6.233], [10.034, 3.708, 8.753], [8.67, 3.68, 1.126], [4.288, 0.373, 2.598], [10.569, 1.831, 2.194], [5.353, 1.869, 5.373], [0.459, 7.742, 2.268], [9.075, 2.421, 4.798], [6.279, 10.296, 0.37], [9.274, 10.071, 1.068], [1.737, 10.109, 1.332], [3.793, 8.912, 8.68], [3.047, 4.503, 5.973], [5.869, 5.231, 6.346], [7.861, 10.672, 5.598], [5.873, 0.258, 7.964], [3.353, 7.308, 6.238], [1.368, 4.747, 2.478], [8.48, 1.479, 10.236], [5.291, 9.595, 4.952], [4.085, 4.349, 2.969], [2.48, 2.513, 0.852], [8.324, 7.856, 5.029], [9.807, 0.665, 7.788], [9.344, 7.184, 7.842], [9.954, 6.29, 0.023], [10.305, 10.106, 4.058], [0.456, 8.824, 9.883], [5.404, 6.75, 4.007], [0.705, 6.703, 5.057], [2.646, 9.299, 4.172], [4.424, 8.076, 1.608], [2.25, 6.63, 0.278], [2.3, 1.823, 4.16], [3.825, 0.485, 10.181], [2.97, 0.807, 6.745], [4.601, 4.724, 0.341], [1.216, 6.23, 7.944], [1.055, 1.037, 9.542], [8.234, 9.514, 9.369]], "Zn": [[10.49, 3.743, 1.917], [9.873, 5.644, 8.911], [8.39, 3.398, 9.948], [5.026, 4.652, 4.646], [6.684, 6.957, 5.489], [0.974, 2.966, 9.253], [0.973, 8.849, 4.918], [8.755, 1.497, 1.482], [4.121, 8.091, 4.65], [1.081, 0.481, 7.363], [7.677, 7.81, 8.579], [9.548, 6.695, 5.955], [3.831, 0.088, 8.273], [5.917, 5.843, 10.128], [8.521, 4.293, 4.339], [2.487, 2.677, 5.992], [7.074, 0.472, 9.444], [0.436, 8.044, 8.153], [6.387, 9.783, 6.493], [9.391, 10.034, 6.498], [2.69, 2.996, 2.706], [4.213, 4.502, 7.583], [3.214, 9.446, 2.325], [3.124, 5.431, 1.514], [2.525, 5.724, 9.389], [0.077, 9.729, 2.179], [7.169, 1.831, 4.495], [8.678, 5.702, 1.327]]}}, "run_times": ["r²SCAN response to a field in our DFT code, 4 runs (101 atoms): 27 to 34 s each on one H100."]}